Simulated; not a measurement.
{"formula": "NH4CdPO4·H2O", "space_group": "Pnma", "property": "spin–orbit splittings at the band edges", "method": {"name": "r²SCAN with spin–orbit coupling", "program": "dft", "known_error": "In our tests on 11 semiconductors with no atom heavier than tellurium, r²SCAN's split-off energies were typically 5% under the measured ones (in Carrier and Wei, arXiv:cond-mat/0403409), while its gaps are usually too narrow, and its spin splittings have had only one test against measurement (Sakano et al., arXiv:1205.3005)."}, "notes": ["The bands, and so the gap, were made self-consistent with spin–orbit coupling, with no atom moved.", "The crystal has an inversion, which with time reversal keeps every level twofold, so no band's spins are split.", "Coordinates of k are in the reciprocal axes of the conventional cell.", "The remaining notes are on the crystal's structure and ground state.", "The gap in r²SCAN+rVV10 is typically 20 to 30% too narrow, by our tests."], "structure": {"cell": {"a": 17.821, "b": 5.782, "c": 4.915}, "sites": [["N", "4c", 0.0131, 0.25, 0.247], ["H", "4c", 0.4816, 0.25, 0.0735], ["H", "4c", 0.4791, 0.25, 0.4261], ["H", "8d", 0.0456, 0.1034, 0.2451], ["H", "8d", 0.1479, 0.1161, 0.8212], ["Cd", "4c", 0.235, 0.25, 0.3682], ["P", "4c", 0.3547, 0.25, 0.79], ["O", "4c", 0.1412, 0.25, 0.7015], ["O", "4c", 0.335, 0.25, 0.0905], ["O", "4c", 0.4404, 0.25, 0.7521], ["O", "8d", 0.1796, 0.5356, 0.141]], "relaxed_in": "r²SCAN+rVV10", "starting_structure": "a calculated one from the Materials Project"}, "values": {"r²SCAN_gap_without_the_coupling_eV": 4.1, "r²SCAN_gap_with_the_coupling_eV": 4.1, "valence_top_at": "near k = (0.17, 0, 0.25)", "conduction_bottom_at": "Γ", "valence_spin_splitting_meV": 0, "valence_spin_splitting_coefficient_α_eV_Å": 0, "conduction_spin_splitting_meV": 0, "conduction_spin_splitting_coefficient_α_eV_Å": 0}, "ground_state": {"method": "r²SCAN+rVV10", "program": "dft", "energy_above_hull_meV_per_atom": 0, "magnetic_order": "none"}, "notes_on_the_results": {"notes": ["Without the coupling, neither edge is a threefold level that lies clear of the other bands, so no split-off energy is given."]}, "run_times": {"this_property": ["r²SCAN single point (56 atoms, 18 k-points): 18 s on 4 vCPUs (AMD EPYC).", "r²SCAN single point (56 atoms, 100 k-points): 15 s on 16 vCPUs (AMD EPYC).", "r²SCAN single point with band energies, 2 runs (56 atoms, 18 k-points): 13 s (bands at 12 k-points) and 15 s (bands at 43 k-points) on 16 vCPUs (AMD EPYC).", "r²SCAN+SOC single point with band energies (56 atoms, 18 k-points, with a search for the band edges over many further k-points): 40 s on 16 vCPUs (AMD EPYC).", "Together these used 23 vCPU-minutes."]}}